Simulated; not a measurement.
{"step": "Al(CH3CH(CH2)CH3)3F* + RuF4* → Al(CH3CH(CH2)CH3)2F* + Ru(CH3CH(CH2)CH3)F4*", "abbreviations": {"CH3CH(CH2)CH3": "isobutyl, C4H9"}, "face": "RuAl(100)", "about": "Part of a network of reactions for the thermal atomic layer deposition of RuAl on itself. The slab was cut from the crystal at rev-vdW-DF2's lattice (a = 2.993 Å), and is 8.8 Å thick, with its lowest 57% of atoms held and Al outermost. In rev-vdW-DF2 it had the lowest surface energy of 8 endings of 5 low-index faces that aren't polar, each in its smallest cell, at chemical potentials midway between those of the film's equilibria with its two neighbouring solids. In rev-vdW-DF2's tests of this slab with Cl, CO and an adatom, a finer k-mesh than the energies' moved an energy of adsorption by up to 0.02 eV (0.9%), a wider cell (where the site was the same) by 0.02 eV (0.9%), and more held layers by 0.02 eV (1.2%), where the percentages are of those energies' mean size.", "method": "Plane-wave PAW DFT in our DFT code. rev-vdW-DF2 made the structures and vibrations, from starts that learned potentials proposed, and r²SCAN+rVV10, optB88-vdW and RPBE are single points on those structures. optB88-vdW is close kin to rev-vdW-DF2, so their agreement shows little, and RPBE has no dispersion, so it binds large fragments too weakly. A star marks what is adsorbed. Each fragment is alone in its cell on a clean face, where a film that grows is crowded and rough. Energies are electronic, with no zero-point energy unless they say so. The slab is Al72Ru54, with its lowest 72 atoms held, in a cell of 1.61 nm² by 30 Å, with a dipole correction. Its k-mesh is 2×2 shifted for structures and 3×3 for energies, which are extrapolated from a Gaussian smearing of 0.2 eV. Each energy had a search for lower electronic states. rev-vdW-DF2's also tested for a magnet, and the other methods have spin only where it found one. Wavenumbers are with the slab held still, so by the reduced mass the stretch of a bond to one of its atoms is too low, by up to about half where that atom is much the lighter. Reactants and products are each at their lowest found, and apart, from runs that aren't among those timed here. Atoms count as bonded within 1.22 times the sum of their covalent radii plus 0.1 Å, and hollows of different stacking aren't told apart.", "search": "The learned potential PET-MAD began 18 scans and 40 guesses with the bonds half made, and refined the lowest, which it also tried at 24 other places. Another learned potential climbed from 32 copies of the lowest tops. DFT tried 4 of the lowest paths, and a lower one may exist. Moves between sites and conformers are taken to be faster than the step. One calculator jumped between all these structures, which is the likely cause of any warning on its trajectory's energy.", "known_errors": ["Against 15 barriers of small molecules on Ru, Rh, Ir and NiAl, derived from measurements (three are those of functionals that match molecular beams, one of them RPBE), the mean absolute error was 0.41 eV (46% of the mean size) in rev-vdW-DF2, 0.50 (55%) in r²SCAN+rVV10, 0.35 (39%) in optB88-vdW and 0.16 (18%) in RPBE. On average rev-vdW-DF2 put the 7 from the gas 0.56 eV (77%) too low, the 5 splittings on the surface 0.29 eV (31%) too low and the 3 recombinations 0.28 eV (22%) too high. In rev-vdW-DF2, 29 differences between them of over 0.2 eV (0.87 on average) were 58% off, and 86% had the right sign. So rev-vdW-DF2 missed our pass mark (0.2 eV and 25%, with differences under 50% off and 85% right in sign). RPBE met it. Trends between faces are barely tested. No measured case had a halogen, a precursor or a large ligand, or was on Mo or a silicide.", "In all 26 whole reactions that were checked against tabulated enthalpies (of metal halides, carbonyls and RuO₄), all four methods put the way from the gaseous precursor to the film too far uphill, by a mean 1.6 to 1.9 eV a molecule (47% to 57% of the mean size). Their spread doesn't show this error, and how it's shared among the steps is unknown.", "A random 162 steps were searched again on PET-MAD alone, about three times as hard and from another seed. In rev-vdW-DF2 its top was over 0.1 eV lower (about 14% of a typical barrier) in 24, and that much higher in 11. Only 10 of the lower ones were converged saddles that lead to the products, and those were at most 0.5 eV lower.", "As a test of the program alone, VASP made r²SCAN+rVV10 single points on the same structures for 1099 steps of smaller fragments without spin. Its barriers differed from our DFT code's by a mean 0.004 eV (0.6% of their mean size), and by at most 0.03."], "outcome": "The top is a saddle that was converged on DFT's forces, with a negative curvature along its mode. DFT relaxations from its two sides gave the structures before and after it. Those could stop at 0.05 eV/Å, so either may be a shelf and no true minimum.", "top_above_the_reactants_eV": {"rev-vdW-DF2": 1.09, "r²SCAN+rVV10": 1.04, "optB88-vdW": 1.08, "RPBE": 1.25, "range": "0.21 eV, 19% of their mean size (0.05 eV without RPBE)"}, "reaction_energy_eV": {"rev-vdW-DF2": -0.01, "r²SCAN+rVV10": -0.08, "optB88-vdW": 0.13, "RPBE": -0.09, "range": "0.22 eV, of values near zero (0.21 eV without RPBE)", "signs": "differ"}, "rates": {"about": "By transition-state theory, at kT/h over the highest in free energy of the top and the two sides, with no tunnelling, diffusion or count of equivalent paths. Where two fragments meet, a constant is per site, and is to be multiplied by both coverages. The adsorbate's atoms vibrate harmonically on a rigid slab, with imaginary modes and those under 50 cm⁻¹ raised to that, which understates the entropy of what is loosely bound.", "°C": [200, 300, 400], "forward": {"rev-vdW-DF2_zero_point_change_to_the_top_eV": 0.01, "rev-vdW-DF2_prefactor_over_the_top_at_300_°C_per_s": "1.6e+12", "log10_rate_constant_per_s": {"rev-vdW-DF2": [0.4, 2.5, 4.0], "r²SCAN+rVV10": [1.0, 3.0, 4.4], "optB88-vdW": [0.6, 2.6, 4.1], "RPBE": [-1.2, 1.1, 2.8], "range": [2.2, 1.9, 1.6], "range_without_RPBE": [0.6, 0.5, 0.4]}}, "backward": {"rev-vdW-DF2_zero_point_change_to_the_top_eV": -0.04, "rev-vdW-DF2_prefactor_over_the_top_at_300_°C_per_s": "6.0e+12", "log10_rate_constant_per_s": {"rev-vdW-DF2": [1.4, 3.4, 4.8], "r²SCAN+rVV10": [1.1, 3.2, 4.7], "optB88-vdW": [3.0, 4.7, 6.0], "RPBE": [-1.2, 1.3, 3.0], "range": [4.2, 3.4, 3.0], "range_without_RPBE": [1.9, 1.5, 1.3]}}}, "in_rev-vdW-DF2": {"apart": {"Al(CH3CH(CH2)CH3)3F*": "F to 1 Al", "RuF4*": "Ru to 4 Al and 1 Ru; F to 1 Al (×4)", "Al(CH3CH(CH2)CH3)2F*": "Al to 4 Al and 1 Ru; C to 1 Al; F to 1 Al", "Ru(CH3CH(CH2)CH3)F4*": "Ru to 4 Al; F to 1 Al (×4)"}, "along_the_path": {"before": {"eV_against_the_top_on_the_structures_mesh": -0.8, "parting_Al1–C15_Å": 2.0, "forming_C15–Ru42_Å": 4.15, "bonded": "F to 1 Al (×5); Ru to 4 Al and 1 Ru"}, "top": {"eV_against_the_top_on_the_structures_mesh": 0.0, "parting_Al1–C15_Å": 2.33, "forming_C15–Ru42_Å": 2.4, "bonded": "F to 1 Al (×5); Ru to 4 Al and 1 Ru"}, "after": {"eV_against_the_top_on_the_structures_mesh": -1.33, "parting_Al1–C15_Å": 3.81, "forming_C15–Ru42_Å": 2.08, "bonded": "F to 1 Al (×5); Ru to 4 Al"}}, "at_the_top": {"bonds_to_the_slab_Å": {"F41–Al(s)": [1.86], "Ru42–Al(s)": [2.68, 2.72, 2.79, 2.85], "Ru42–Ru(s)": [3.13], "F43–Al(s)": [1.79], "F44–Al(s)": [1.8], "F45–Al(s)": [1.79], "F46–Al(s)": [1.8]}, "own_bonds_Å": {"Al1–C2": 1.99, "C2–C5": 1.54, "C5–C7": 1.53, "C5–C11": 1.53, "Al1–C15": 2.33, "C15–C18": 1.51, "C18–C20": 1.54, "C18–C24": 1.53, "Al1–C28": 2.0, "C28–C31": 1.54, "C31–C33": 1.53, "C31–C37": 1.53, "Al1–F41": 1.89, "C15–Ru42": 2.4, "Ru42–F43": 2.14, "Ru42–F44": 2.12, "Ru42–F45": 2.13, "Ru42–F46": 2.14}, "bader_charge_e": -3.4, "bader_charges_e": {"Al1": 2.28, "C2": -0.64, "C5": 0.08, "C7": 0.02, "C11": 0.02, "C15": -0.53, "C18": 0.1, "C20": 0.02, "C24": 0.03, "C28": -0.65, "C31": 0.09, "C33": 0.0, "C37": 0.02, "F41": -0.95, "Ru42": 0.55, "F43": -0.84, "F44": -0.83, "F45": -0.84, "F46": -0.83}, "work_function_eV": {"clean": 3.39, "with_it": 3.96}, "d_band_centre_of_the_bonded_atoms_when_clean_eV": -1.23, "largest_move_of_a_slab_atom_Å": 0.21, "wavenumbers_cm-1": "455i 35 42 47 51 59 65 68 73 76 85 89 92 106 109 127 132 135 154 161 167 177 182 194 203 216 231 241 244 247 254 268 273 281 306 340 347 353 354 359 370 381 389 399 410 420 425 429 436 443 458 470 587 602 620 656 675 793 799 802 822 884 885 895 930 932 935 936 938 945 971 990 997 1048 1051 1092 1138 1142 1154 1159 1161 1170 1183 1188 1248 1263 1291 1302 1303 1306 1334 1339 1341 1345 1358 1360 1371 1387 1394 1423 1428 1432 1432 1435 1440 1443 1444 1447 1449 1451 1456 2627 2861 2876 2881 2885 2890 2903 2918 2919 2922 2927 2936 2939 2948 2969 2970 2973 2976 2979 2989 2992 2993 2996 2997 3001 3008 3134", "structure_Å": "Al1 0.00 0.00 3.73; C2 -1.26 1.51 3.99; H3 -0.78 2.45 3.66; H4 -1.42 1.64 5.08; C5 -2.65 1.40 3.34; H6 -2.48 1.33 2.22; C7 -3.51 2.65 3.57; H8 -4.49 2.58 3.06; H9 -3.71 2.77 4.65; H10 -3.00 3.56 3.22; C11 -3.41 0.14 3.75; H12 -4.41 0.11 3.29; H13 -2.87 -0.77 3.46; H14 -3.55 0.12 4.84; C15 2.18 0.78 4.00; H16 2.15 -0.07 3.29; H17 1.69 1.74 3.82; C18 2.94 0.60 5.30; H19 3.73 1.37 5.32; C20 2.06 0.83 6.53; H21 1.56 1.82 6.48; H22 1.27 0.06 6.62; H23 2.65 0.81 7.46; C24 3.63 -0.77 5.36; H25 4.24 -0.86 6.27; H26 4.30 -0.91 4.49; H27 2.89 -1.58 5.36; C28 -0.22 -1.73 4.71; H29 0.53 -1.84 5.51; H30 -1.19 -1.63 5.25; C31 -0.25 -3.02 3.88; H32 -0.96 -2.89 3.03; C33 1.13 -3.32 3.28; H34 1.89 -3.44 4.07; H35 1.12 -4.25 2.69; H36 1.49 -2.49 2.64; C37 -0.73 -4.23 4.69; H38 -0.77 -5.14 4.08; H39 -0.06 -4.42 5.54; H40 -1.74 -4.05 5.10; F41 -0.49 -0.62 2.02; Ru42 3.22 1.27 1.89; F43 3.36 -0.87 1.89; F44 3.24 3.39 1.97; F45 1.11 1.47 1.79; F46 5.36 1.22 2.00; Al(s) -0.75 -0.74 0.18; Ru(s) 3.45 1.36 -1.23; Al(s) 3.40 3.45 0.17; Al(s) 5.52 1.33 0.21; Al(s) 1.31 1.35 0.02; Al(s) 3.40 -0.77 0.10"}}, "notes": ["Whatever has over nine atoms other than H is in a wider cell than the rest. Each energy is taken against its own cell's clean slab."], "run_times": ["a search for a fragment's poses with the learned potential PET-MAD (167 atoms): 3,153 s on 16 vCPUs (Intel Xeon).", "a search for a step's saddles with the learned potential PET-MAD (172 atoms): 4,922 s on 16 vCPUs (AMD EPYC).", "rev-vdW-DF2 search for a saddle and its ends in our DFT code, with the learned potential PET-MAD choosing the steps, 2 runs (172 atoms): 1,248 to 12,539 s each on 16 vCPUs (AMD EPYC, Intel Xeon).", "rev-vdW-DF2 relaxation of a slab in our DFT code (126 atoms): 84 s on 16 vCPUs (AMD EPYC).", "rev-vdW-DF2 single point on a slab in our DFT code, with a search for lower electronic states, 2 runs (126 atoms): 59 to 556 s each on 16 vCPUs (AMD EPYC).", "r²SCAN+rVV10 single point on a slab in our DFT code, with a search for lower electronic states, 2 runs (126 to 172 atoms): 273 to 344 s each on 16 vCPUs (AMD EPYC).", "optB88-vdW single point on a slab in our DFT code, with a search for lower electronic states, 2 runs (126 to 172 atoms): 100 to 148 s each on 16 vCPUs (AMD EPYC, Intel Xeon).", "RPBE single point on a slab in our DFT code, with a search for lower electronic states, 2 runs (126 to 172 atoms): 68 to 127 s each on 16 vCPUs (AMD EPYC, Intel Xeon).", "searches for saddles and their ends with a learned potential, and not DFT (172 atoms): 41 s on one shared H100.", "a run of our DFT code that needed more memory (172 atoms): 1,663 s on 16 vCPUs (Intel Xeon).", "rev-vdW-DF2 single point on a slab in our DFT code, with a search for lower electronic states (172 atoms): 606 s on 32 vCPUs (AMD EPYC).", "rev-vdW-DF2 force constants of an adsorbate by finite differences in our DFT code, 8 runs (172 atoms): 969 to 4,426 s each on 16 vCPUs (AMD EPYC, Intel Xeon)."]}